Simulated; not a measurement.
{"formula": "CoMnTeO6", "space_group": "P4_2nm", "property": "phonon spectrum", "method": {"name": "harmonic phonons by finite displacements in r²SCAN+U", "program": "The DFT code for the forces and phonopy 4.13 for the interpolation, with our own scripts for the force constants and sums", "known_error": "In our tests of r²SCAN on magnetic insulators, mostly with a U, the highest optical frequency at Γ, without any longitudinal shift, was typically 1% from the measured one and at worst 35% (17 crystals), and the entropy, which lacks the spins' part, up to 22% too low (4)."}, "notes": ["The force constants are from frozen waves at 6 distinct wavevectors, on a superlattice that is at least 9 Å across.", "On a superlattice under 10 Å across the displacements may be off by 5% or more, since it has few of the long waves on which they rest.", "The sums over the modes are given whether or not the crystal survives to each temperature, and leave out anharmonicity, thermal expansion and the spins' part.", "An instability between the calculated wavevectors could be missed, as could a weak one to a uniform strain.", "The Debye temperature is that of a Debye spectrum with the same mean frequency, and can lie far from the usual one, which rests on the sound waves.", "The dispersion's lines are in the reciprocal axes of the conventional cell, and run from Γ up to the wave that doubles the primitive cell. A point with * is interpolated, which is least sure for the lowest branches, and can make a real mode imaginary. On a superlattice under 10 Å across, a low mode with * can be off by half or more, as one was in our test of HfVGe. Without the LO–TO splitting, its longitudinal modes may be too low at ζ = 0, and any interpolated point is less sure.", "The values leave out spin–orbit coupling.", "The remaining notes are on the crystal's structure and ground state.", "In our tests on oxides, the gap in r²SCAN with a U missed measured ones by 0.5 eV on average, and was about as often too wide as too narrow.", "r²SCAN+U can choose the wrong magnetic order, or give one to a crystal that really has none."], "caution": "Some of these results are doubtful; see the notes after them.", "values": {"has_imaginary_modes": false, "highest_frequency_cm-1": 755, "optical_frequencies_at_gamma_cm-1": [120, 125, 125, 167, 167, 199, 201, 228, 228, 258, 271, 271, 271, 290, 290, 303, 303, 308, 312, 324, 326, 326, 350, 350, 369, 396, 408, 456, 456, 484, 499, 499, 507, 514, 518, 518, 562, 564, 564, 572, 578, 578, 603, 633, 633, 640, 648, 697, 700, 730, 744], "frequencies_at_zone_boundary_cm-1": {"Z": [74, 74, 77, 77, 145, 145, 156, 156, 191, 191, 215, 215, 258, 258, 276, 276, 287, 287, 301, 301, 302, 302, 324, 324, 357, 357, 361, 361, 403, 403, 458, 458, 494, 494, 512, 512, 517, 517, 561, 561, 564, 564, 579, 579, 611, 611, 633, 633, 647, 647, 699, 699, 744, 744], "M": [115, 115, 138, 138, 154, 154, 182, 182, 203, 203, 227, 227, 262, 262, 262, 262, 283, 283, 288, 288, 298, 298, 307, 307, 340, 340, 374, 374, 396, 396, 463, 463, 496, 496, 514, 514, 516, 516, 531, 531, 541, 541, 567, 567, 584, 584, 630, 630, 689, 689, 708, 708, 726, 726], "A": [124, 124, 130, 130, 166, 166, 184, 194, 225, 225, 235, 235, 235, 250, 258, 258, 259, 264, 283, 284, 292, 292, 296, 300, 354, 366, 370, 370, 409, 409, 464, 464, 491, 505, 509, 509, 512, 519, 521, 529, 529, 554, 569, 569, 584, 584, 630, 630, 682, 696, 703, 711, 726, 729], "R": [135, 135, 161, 161, 174, 174, 178, 178, 196, 196, 210, 210, 237, 237, 260, 260, 272, 272, 294, 294, 297, 297, 309, 309, 357, 357, 370, 370, 397, 397, 457, 457, 492, 492, 505, 505, 514, 514, 532, 532, 555, 555, 578, 578, 620, 620, 647, 647, 692, 692, 707, 707, 728, 728], "X": [135, 135, 160, 160, 170, 170, 183, 183, 194, 194, 196, 196, 235, 235, 255, 255, 271, 271, 299, 299, 313, 313, 326, 326, 346, 346, 365, 365, 396, 396, 453, 453, 496, 496, 500, 500, 521, 521, 535, 535, 545, 545, 584, 584, 618, 618, 647, 647, 691, 691, 707, 707, 732, 732]}, "dispersion_cm-1": {"(ζ, 0, 0)": {"ζ = 0": [0, 0, 0, 120, 125, 125, 167, 167, 199, 201, 228, 228, 258, 271, 271, 271, 290, 290, 303, 303, 308, 312, 324, 326, 326, 350, 350, 369, 396, 408, 456, 456, 484, 499, 499, 507, 514, 518, 518, 562, 564, 564, 572, 578, 578, 603, 633, 633, 640, 648, 697, 700, 730, 744], "ζ = 1/4*": [73, 97, 115, 140, 144, 160, 166, 177, 183, 203, 209, 217, 249, 256, 267, 275, 278, 284, 297, 307, 312, 312, 317, 332, 336, 339, 361, 372, 387, 406, 454, 455, 490, 498, 498, 508, 512, 522, 523, 545, 552, 565, 579, 594, 600, 608, 629, 636, 656, 666, 704, 704, 728, 751], "ζ = 1/2": [135, 135, 160, 160, 170, 170, 183, 183, 194, 194, 196, 196, 235, 235, 255, 255, 271, 271, 299, 299, 313, 313, 326, 326, 346, 346, 365, 365, 396, 396, 453, 453, 496, 496, 500, 500, 521, 521, 535, 535, 545, 545, 584, 584, 618, 618, 647, 647, 691, 691, 707, 707, 732, 732]}, "(ζ, ζ, 0)": {"ζ = 0": [0, 0, 0, 120, 125, 125, 167, 167, 199, 201, 228, 228, 258, 271, 271, 271, 290, 290, 303, 303, 308, 312, 324, 326, 326, 350, 350, 369, 396, 408, 456, 456, 484, 499, 499, 507, 514, 518, 518, 562, 564, 564, 572, 578, 578, 603, 633, 633, 640, 648, 697, 700, 730, 744], "ζ = 1/4*": [84, 100, 138, 156, 166, 171, 176, 186, 192, 193, 200, 218, 228, 239, 267, 281, 283, 284, 288, 301, 305, 316, 321, 327, 331, 341, 365, 371, 387, 408, 449, 463, 488, 496, 508, 510, 512, 524, 527, 539, 546, 566, 575, 582, 586, 624, 633, 634, 668, 679, 699, 705, 722, 754], "ζ = 1/2": [115, 115, 138, 138, 154, 154, 182, 182, 203, 203, 227, 227, 262, 262, 262, 262, 283, 283, 288, 288, 298, 298, 307, 307, 340, 340, 374, 374, 396, 396, 463, 463, 496, 496, 514, 514, 516, 516, 531, 531, 541, 541, 567, 567, 584, 584, 630, 630, 689, 689, 708, 708, 726, 726]}, "(0, 0, ζ)": {"ζ = 0": [0, 0, 0, 120, 125, 125, 167, 167, 199, 201, 228, 228, 258, 271, 271, 271, 290, 290, 303, 303, 308, 312, 324, 326, 326, 350, 350, 369, 396, 408, 456, 456, 484, 499, 499, 507, 514, 518, 518, 562, 564, 564, 572, 578, 578, 603, 633, 633, 640, 648, 697, 700, 730, 744], "ζ = 1/4*": [39, 39, 75, 108, 108, 131, 179, 179, 184, 196, 222, 222, 238, 274, 274, 283, 288, 288, 290, 302, 302, 318, 325, 325, 338, 354, 354, 369, 398, 406, 457, 457, 497, 497, 506, 514, 517, 517, 536, 561, 564, 564, 571, 579, 579, 617, 633, 633, 641, 651, 697, 700, 734, 748], "ζ = 1/2": [74, 74, 77, 77, 145, 145, 156, 156, 191, 191, 215, 215, 258, 258, 276, 276, 287, 287, 301, 301, 302, 302, 324, 324, 357, 357, 361, 361, 403, 403, 458, 458, 494, 494, 512, 512, 517, 517, 561, 561, 564, 564, 579, 579, 611, 611, 633, 633, 647, 647, 699, 699, 744, 744]}}, "density_of_states": {"bin_width_cm-1": 40, "percent_of_modes": [0, 1, 2, 6, 9, 7, 7, 12, 5, 6, 1, 4, 10, 8, 7, 5, 3, 6, 4]}, "mean_frequency_cm-1": 401, "mean_frequency_by_element_cm-1": {"Co": 239, "Mn": 326, "Te": 247, "O": 466}, "debye_temperature_of_the_mean_frequency_K": 768, "widest_gap_cm-1": 36, "branch_groups": [{"branches": 30, "range_cm-1": [0, 413], "kinetic_energy_percent": {"O": 47, "Co": 19, "Te": 18, "Mn": 17}}, {"branches": 2, "range_cm-1": [449, 464], "kinetic_energy_percent": {"O": 91}}, {"branches": 20, "range_cm-1": [484, 711], "kinetic_energy_percent": {"O": 92}}, {"branches": 2, "range_cm-1": [719, 755], "kinetic_energy_percent": {"O": 96}}], "zero_point_energy_meV_per_atom": 74.5, "vibrational_free_energy_meV_per_atom": {"50 K": 74, "100 K": 74, "200 K": 68, "298 K": 55, "600 K": -19, "1000 K": -171}, "vibrational_entropy_J_per_K_mol_atoms": {"50 K": 0.5, "100 K": 2.7, "200 K": 9.3, "298 K": 15.7, "600 K": 30.2, "1000 K": 42.3}, "isochoric_heat_capacity_J_per_K_mol_atoms": {"50 K": 1.4, "100 K": 5.8, "200 K": 13.6, "298 K": 18.1, "600 K": 22.8, "1000 K": 24.1}, "isochoric_specific_heat_at_298_K_J_per_g_K": 0.483, "mean_on_site_force_constant_N_per_m": {"Co": 230, "Mn": 397, "Te": 622, "O": 232}, "rms_displacement_along_one_axis_at_298_K_Å": {"Co": 0.06, "Mn": 0.052, "Te": 0.048, "O": 0.072}, "rms_displacement_along_one_axis_at_0_K_Å": {"Co": 0.037, "Mn": 0.034, "Te": 0.027, "O": 0.053}, "rms_displacement_by_axis_at_298_K_Å": {"Co": {"c": 0.053, "perpendicular to c": 0.064}, "Mn": {"c": 0.049, "perpendicular to c": 0.054}, "Te": {"c": 0.046, "perpendicular to c": 0.049}, "O": {"c": 0.063, "perpendicular to c": 0.076}}}, "structure": {"cell": {"a": 4.555, "c": 9.032}, "sites": [["Co", "2a", 0, 0, 0], ["Mn", "2a", 0, 0, 0.3306], ["Te", "2a", 0, 0, 0.6674], ["O", "4c", 0.2012, 0.2012, 0.8258], ["O", "4c", 0.1997, 0.1997, 0.1737], ["O", "4c", 0.1871, 0.1871, 0.4979]], "relaxed_in": "r²SCAN+U (U = 2.3 eV on Co and 1.7 eV on Mn)", "starting_structure": "a calculated one from the Alexandria database"}, "ground_state": {"method": "r²SCAN+U", "program": "dft", "energy_above_hull_meV_per_atom": 0, "magnetic_order": "ferromagnetic"}, "notes_on_the_results": {"notes": ["No Born charges could be had, so the LO–TO splitting is left out near Γ, and the top of each band of modes may be too low. So may the highest frequency, and any gap between the bands may be too wide or not be real.", "The zone's boundary is listed only where a wave doubles the cell. The softest mode there has 40% of its kinetic energy on Te, 26% on O, 18% on Co and 16% on Mn, and moves the atoms mostly perpendicular to c.", "The forces are those of its calculated ferromagnetic order at 0 K.", "The remaining notes are on the crystal's structure and ground state.", "The gap depends on the magnetic order: on the k-points of the final runs in r²SCAN+U, an order with opposed spins at +15.7 meV per Co or Mn atom has a gap about 0.5 eV wider than the given order's."]}, "run_times": {"this_property": ["r²SCAN+U single point, 75 runs (spin-polarised): from 33 s (18 atoms, 512 k-points) to 10 min (36 atoms, 256 k-points) on 16 vCPUs, summing to 4.8 h.", "PBEsol+U single point, 13 runs (18 atoms, spin-polarised): from 11 s (32 k-points, light settings) to 47 s (256 k-points) on 4 vCPUs (AMD EPYC), summing to 4.4 min.", "PBEsol+U single point (18 atoms, 486 k-points, spin-polarised): 20 s on 16 vCPUs (AMD EPYC).", "PBEsol+U search for the lowest filling of the orbitals, 2 runs (18 atoms, 18 k-points, spin-polarised, light settings): 12 to 32 s each on 4 vCPUs (AMD EPYC).", "PBEsol+U relaxation (18 atoms, 100 k-points, spin-polarised, 6 steps): 17 s on 16 vCPUs (AMD EPYC).", "PBEsol+U single point with band energies, 3 runs (18 atoms, 486 k-points, spin-polarised): from 21 s (bands at 3 k-points) to 26 s (bands at 124 k-points) on 16 vCPUs (AMD EPYC), summing to 71 s.", "phonopy, phonon spectrum and thermal properties from given force constants (18 atoms): 3 s on 4 vCPUs (AMD EPYC).", "phonopy, phonon density of states from given force constants (18 atoms): 2 s on 4 vCPUs (AMD EPYC).", "phonopy, phonon dispersion from given force constants (18 atoms): 2 s on 4 vCPUs (AMD EPYC).", "Together these used 77 vCPU-hours."]}}